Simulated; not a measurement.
{"formula": "BeTe", "space_group": "F-43m", "property": "point defect", "of": {"defect": "I on Te's site"}, "method": {"name": "HSE06 supercell at one k-point, with the atoms held where r²SCAN left them after a search in PBEsol, and corrected for its size", "program": "VASP 6.6.1, with our DFT code for the band gap and the permittivities, and pydefect 0.10.1 for the correction", "known_error": "Twenty donors' levels were 0.13 eV from measured ones on average, but the eight deeper than 0.1 eV were 0.3 off and the worst 1.2."}, "notes": ["Charges from +1 to −1 were calculated, in a supercell of 54 atoms whose images lie 12.0 Å apart. There, at one mean-value k-point, away from Γ, VASP relaxed ten defect structures with PBEsol, and then, with r²SCAN, the best at each charge that the defect held. A relaxation stops, often at its first step in the second functional, once it is predicted to gain under 4 meV more in the first or 8 meV in the second, and that gain is counted. One that runs out of steps may have up to 50 meV left. The size correction (after Kumagai and Oba) uses a static permittivity of 8.2.", "Only the nearest neighbours are listed, so longer bonds may be left out.", "The remaining notes are on the crystal's structure and ground state.", "The gap in r²SCAN is typically 20 to 30% too narrow, by our tests.", "With spin–orbit coupling a gap in r²SCAN is usually too narrow, so it needn't be nearer the real one than the gap without."], "caution": "Some of these results are doubtful; see the notes after them.", "values": {"host_band_gap_eV": 2.7, "stable_charges": [1, -1], "further_charges_may_be_stable": true, "transition_levels": [{"charges": "+1/-1", "above_valence_band_eV": 2.61, "below_conduction_band_eV": 0.09}]}, "structure": {"cell": {"a": 5.658}, "sites": [["Be", "4a", 0, 0, 0], ["Te", "4c", 0.25, 0.25, 0.25]], "relaxed_in": "r²SCAN", "starting_structure": "a calculated one from the Materials Project"}, "ground_state": {"method": "r²SCAN", "program": "our DFT code", "energy_above_hull_meV_per_atom": 0, "magnetic_order": "none"}, "notes_on_the_results": {"notes": ["VASP then ran HSE06 on three of the defect's structures and on the perfect cell, with the atoms held. Those are the states that were stable in r²SCAN or might become so, and the hybrid hasn't tested any other charge. The valence-band top is the perfect cell's highest level, moved by r²SCAN's step from its k-point to the true top, and the gap of 2.7 eV is HSE06's by our DFT code. These values leave out spin–orbit coupling, which narrows the ground state's gap by 0.29 eV.", "As the Fermi level rises through the gap, the defect's charge goes from +1 to −1. (+1/−1) lies 2.61 eV above the valence-band top and 0.09 eV below the conduction-band bottom. It takes more than one electron at once, but there the charge 0 lies 0.01 eV higher by a hydrogen-like estimate, so near that a negative U isn't shown.", "Counting from the valence-band top, the study from r²SCAN's energies, in the same gap, has (+1/−1) at 2.61 eV.", "At a charge of +1, it has 4 Be at 2.60 to 2.62 Å, where Te had 4 Be at 2.45 Å. At a charge of −1, it has 3 Be at 2.52 to 2.55 Å, where Te had 4 Be at 2.45 Å, and 2 Be atoms have moved 1.2 Å off their sites.", "Where this defect's charge is −1, an atom has left its site, or a carrier lies some way off, so the defect has no clear centre. The size correction's point charge is then put at whichever of several places, among the defect's parts, makes the correction largest. One point charge describes so extended a defect only roughly, so that energy and its levels are less sure.", "At a charge of −1 each of the search's usual starting structures that settled in PBEsol left the extra electrons in its conduction band, which lies too low, or just below it, in an orbital that reaches far from the defect. In the perfect supercell, the best of nine other k-points puts the lowest empty level 0.07 eV higher than the usual one does. So four distorted starting structures were relaxed again at that k-point, whose total energies can't be set against the usual one's. The lowest structure that kept those electrons localised was relaxed in r²SCAN at the usual k-point, and kept them there too. Their orbital's largest share, 27%, is on one Be. In that structure two Be have closed up from 4.00 to 2.06 Å apart, and have 26% and 27% of the orbital.", "The level (+1/−1) lies so near the conduction-band bottom that the charge −1 may not be stable. HSE06 often makes so wide a gap too narrow, by a few tenths of an eV or, in the widest, by over 2 eV, so levels may lie further from one edge or both than is given, and one just inside the true gap may be missed."]}, "run_times": {"this_property": ["Our DFT code, r²SCAN single point (2 atoms, 6×6×6 k-mesh): 3 s on 4 vCPUs (Intel Xeon).", "Our DFT code, HSE06 single point (2 atoms, 6×6×6 k-mesh): 4 s on 16 vCPUs (Intel Xeon).", "Our DFT code, r²SCAN single point with band energies (2 atoms, 7×7×7 k-mesh, bands at 4 k-points): 6 s on 4 vCPUs (Intel Xeon).", "Our DFT code, r²SCAN DFPT Γ-point phonons, permittivity and Born charges with their ground state (2 atoms, 6×6×6 k-mesh, 6×6×6 k-mesh for the density and further k-points of its own for the field's response): 9 s on 4 vCPUs (Intel Xeon).", "pydefect, finite-size charge corrections, 12 runs: 1 to 4 s each on 4 vCPUs (AMD EPYC), summing to 26 s.", "Its runs, timed or not, include those on the perfect crystal, and the semilocal search for the defect's structures."]}}